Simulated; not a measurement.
{"formula": "CdGa4P4S", "space_group": "R3m", "property": "point defect", "of": {"defect": "C on P's site", "site": ["P", "3a", 0, 0, 0.2459]}, "method": {"name": "DD-RSH-CAM supercell at one k-point, with the atoms held where r²SCAN left them after a search in PBEsol, and corrected for its size", "program": "VASP 6.6.1, with our DFT code for the band gap and the permittivities, and pydefect 0.10.1 for the correction", "known_error": "Four deep acceptors' levels were 0.4 to 1.2 eV deeper than measured."}, "notes": ["Only the nearest neighbours are listed, so longer bonds may be left out.", "A shallow level's depth isn't the hybrid's own, since the model takes its mass and permittivity from the study in r²SCAN.", "The remaining notes are on the crystal's structure and ground state.", "The gap in r²SCAN is typically 20 to 30% too narrow, by our tests."], "caution": "Some of these results are doubtful; see the notes after them.", "structure": {"cell": {"a": 3.885, "c": 48.454}, "sites": [["Cd", "3a", 0, 0, 0], ["Ga", "3a", 0, 0, 0.1969], ["Ga", "3a", 0, 0, 0.4007], ["Ga", "3a", 0, 0, 0.5947], ["Ga", "3a", 0, 0, 0.7988], ["P", "3a", 0, 0, 0.0516], ["P", "3a", 0, 0, 0.2459], ["P", "3a", 0, 0, 0.4497], ["P", "3a", 0, 0, 0.8478], ["S", "3a", 0, 0, 0.6421]], "relaxed_in": "r²SCAN", "starting_structure": "a calculated one, made by putting other elements into a structure from the Materials Project or the Crystallography Open Database and relaxing it with the learned potential PET-OMat"}, "values": {"host_band_gap_eV": 2.51, "stable_charges": [0, -1], "transition_levels": [{"charges": "0/-1", "above_valence_band_eV": 0.06, "below_conduction_band_eV": 2.45, "kind": "shallow acceptor"}]}, "ground_state": {"method": "r²SCAN", "program": "our DFT code", "energy_above_hull_meV_per_atom": 21, "magnetic_order": "none"}, "notes_on_the_results": {"notes": ["Charges from +1 to −1 were calculated, in a supercell of 70 atoms whose images lie 10.3 Å apart. There, at one mean-value k-point, away from Γ, VASP relaxed twelve defect structures with PBEsol, and then, with r²SCAN, the best at each charge that the defect held. A relaxation stops, often at its first step in the second functional, once it is predicted to gain under 4 meV more in the first or 8 meV in the second, and that gain is counted. One that runs out of steps may have up to 50 meV left. The size correction (after Kumagai and Oba) uses a static permittivity of 11.1 to 11.2 by axis. Of three sites it is on the one that is lowest at a charge of −1, by 0.23 and 0.70 eV in PBEsol. Its other charges were started only there, and on another site its levels may differ. Of the four sites that P has, only three were calculated.", "VASP then ran DD-RSH-CAM on two of the defect's structures and on the perfect cell, with the atoms held. Those are the states that were stable in r²SCAN or might become so, and the hybrid hasn't tested any other charge. The valence-band top is the perfect cell's highest level, moved by r²SCAN's step from its k-point to the true top, and the gap of 2.5 eV is DD-RSH-CAM's by our DFT code. DD-RSH-CAM's share of exact exchange falls from 100% at short range to 12% at long range, which is the inverse of the crystal's electronic permittivity, and is half way between at 0.4 Å.", "As the Fermi level rises through the gap, the defect's charge goes from 0 to −1. (0/−1) is shallow: no deeper state of its hole was found, and a hydrogen-like model with a calculated band mass of 0.54 free-electron masses binds it by roughly 0.059 eV. No positive state was found to be stable in the gap.", "Counting from the valence-band top, the study from r²SCAN's energies, in HSE06's gap of 2.4 eV, has (0/−1) shallow, about 0.059 eV from the valence-band top by a hydrogen-like model.", "At a charge of −1, it has 4 Ga at 2.04 Å, where P had 4 Ga at 2.37 Å.", "In DD-RSH-CAM some of the charge is in a band at a charge of 0, so that state is left out.", "These further numbers aren't settled. A state at a charge of 0 isn't counted, since some of the charge is in a band. If it is counted, then by DD-RSH-CAM's own states, at 0 and −1, (0/−1) lies 0.17 eV above the valence-band top. The energy of so spread a hole depends on the cell. At its one k-point, the perfect crystal's highest filled level lies 0.19 eV below the valence-band top, and the hole gains up to 0.19 eV by exchange with itself."]}, "run_times": {"this_property": ["Our DFT code, r²SCAN DFPT permittivity and Born charges with their ground state (10 atoms, 100 k-points, 675-point k-mesh for the density and further k-points of its own for the field's response): 45 s on 16 vCPUs (AMD EPYC).", "Our DFT code, RPA@r²SCAN dielectric matrix at one q-point with its ground state (10 atoms, 4 k-points, 881 empty bands, 150 eV screening cutoff): 15 s on 16 vCPUs (Intel Xeon).", "Our DFT code, DD-RSH-CAM single point (10 atoms, 49 k-points): 33 s on 16 vCPUs (Intel Xeon).", "Our DFT code, DD-RSH-CAM's screened stand-in single point with band energies (10 atoms, 49 k-points, bands at 1 k-point): 45 s on 16 vCPUs (AMD EPYC).", "Our DFT code, r²SCAN single point (10 atoms, 49 k-points): 6 s on 4 vCPUs (Intel Xeon Platinum 8375C).", "Our DFT code, HSE06 single point with band energies (10 atoms, 49 k-points, bands at 1 k-point): 39 s on 16 vCPUs (AMD EPYC).", "Our DFT code, r²SCAN single point with band energies (10 atoms, 121 k-points, bands at 4 k-points): 23 s on 4 vCPUs (Intel Xeon Platinum 8259CL).", "Our DFT code, r²SCAN DFPT Γ-point phonons, permittivity and Born charges with their ground state (10 atoms, 100 k-points, 675-point k-mesh for the density and further k-points of its own for the field's response): 76 s on 16 vCPUs (Intel Xeon).", "pydefect, finite-size charge corrections, 12 runs: 2 to 3 s each on 4 vCPUs (AMD EPYC), summing to 35 s.", "Its runs, timed or not, include those on the perfect crystal, and the semilocal search for the defect's structures."]}}